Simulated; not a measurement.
{"formula": "CsGeAsTe3", "space_group": "P2_1/m", "property": "Bader charges", "method": {"name": "r²SCAN+rVV10, with Bader's analysis of the density", "program": "our DFT code", "known_error": "In our tests on over 100 crystals, our DFT code's and VASP's mean charges of an element differed by 0.01 e in the median, and by about 0.3 e at most, in perchlorates, where our DFT code's match a calculation with all the electrons."}, "notes": ["Sites are numbered by element in the order of the structure's list, and are given only where an element's atoms differ by 0.05 e or more.", "A Bader charge is not an oxidation state: in a salt it's usually smaller, and in an alloy it also counts how the atoms share the space.", "Our own script averages the atoms' charges, and gives any maximum of the density on a bond between two like atoms of a non-metal or metalloid to those atoms.", "The values leave out spin–orbit coupling.", "The remaining notes are on the crystal's structure and ground state.", "Without spin–orbit coupling, a narrow gap in r²SCAN+rVV10 of a compound of Sb, Te, Hg or Tl can be too wide as well as too narrow."], "values": {"mean_charges_e": {"Cs": 0.76, "Ge": 0.3, "As": 0.31, "Te": -0.46}, "charges_of_unlike_sites_e": {"Te1": -0.35, "Te2": -0.45, "Te3": -0.57}, "mean_basin_volumes_Å3": {"Cs": 38.8, "Ge": 21.7, "As": 19.6, "Te": 41.7}}, "structure": {"cell": {"a": 9.597, "b": 4.142, "c": 11.658, "beta": 113.77}, "sites": [["Cs", "2e", 0.0483, 0.25, 0.275], ["Ge", "2e", 0.432, 0.25, 0.5501], ["As", "2e", 0.5178, 0.25, 0.1496], ["Te", "2e", 0.3098, 0.25, 0.9059], ["Te", "2e", 0.6488, 0.25, 0.7845], ["Te", "2e", 0.7474, 0.25, 0.4195]], "relaxed_in": "r²SCAN+rVV10", "starting_structure": "a calculated one from the Alexandria database"}, "ground_state": {"method": "r²SCAN+rVV10", "program": "our DFT code", "energy_above_hull_meV_per_atom": 60, "magnetic_order": "none"}, "notes_on_the_results": {"notes": ["The basins leave out 3% of the cell, where the density is under 0.001 electrons per bohr³."]}, "run_times": {"this_property": ["Our DFT code, r²SCAN+rVV10 single point with Bader charges (12 atoms, 120 k-points): 30 s on 16 vCPUs (Intel Xeon)."]}}